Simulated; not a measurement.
{"formula": "RbCuPdF5", "space_group": "Pnma", "property": "altermagnetism and spin splitting", "method": {"name": "r²SCAN+U (U = 3 eV on Cu)", "program": "dft", "known_error": "Its classing of a given order agreed with a second analysis for all 137 antiferromagnets in our tests, and r²SCAN overstated the largest splitting by 40% in the one metal that we set against photoemission (Yang et al., arXiv:2405.12575)."}, "notes": ["These values belong to the calculated collinear order, which may well not be the real one, and another order would have others.", "The remaining notes are on the crystal's structure and ground state.", "In our tests on five chlorides and bromides, the gap in r²SCAN with a U was up to 1.5 eV too narrow. We have tested no fluoride, whose gap may be several eV too narrow.", "r²SCAN+U can choose the wrong magnetic order, or give one to a crystal that really has none.", "Where Cu is beyond divalent, the gap and the moments can be false: r²SCAN with a U gave both to LaCuO₃, whose films are paramagnetic metals (Wang et al., arXiv:2504.07369, 2025)."], "caution": "Some of these results are doubtful; see the notes after them.", "values": {"is_altermagnet": true, "largest_spin_moment_within_a_sphere_μB": 0.8, "wave_type": "d", "mean_splitting_in_the_top_1_eV_of_filled_states_eV": 0.004, "mean_splitting_in_the_bottom_1_eV_of_empty_states_eV": 0.012, "largest_splitting_in_those_filled_states_eV": 0.03, "is_clearly_below_other_sorts_of_order": false, "best_other_order_less_best_altermagnet_meV_per_magnetic_atom": 0.1}, "structure": {"cell": {"a": 6.243, "b": 7.174, "c": 10.775}, "sites": [["Rb", "4c", 0.027, 0.25, 0.3511], ["Cu", "4a", 0, 0, 0], ["Pd", "4c", 0.1962, 0.25, 0.7], ["F", "4c", 0.0324, 0.25, 0.0641], ["F", "8d", 0.1693, 0.05, 0.8231], ["F", "8d", 0.2195, 0.057, 0.5678]], "relaxed_in": "r²SCAN+U (U = 3 eV on Cu)", "starting_structure": "a calculated one from the Materials Project"}, "ground_state": {"method": "r²SCAN+U", "program": "dft", "energy_above_hull_meV_per_atom": 12, "magnetic_order": "antiferromagnetic"}, "notes_on_the_results": {"notes": ["In the calculated order, spins are opposed in all of the Cu–Cu pairs at 3.59 Å. The real crystal's pattern can be another.", "It is an altermagnet, of d-wave type. No translation or inversion takes one spin's atoms to the other's, but a twofold screw rotation does. So the two spins' bands are split, with a sign that changes across two surfaces through Γ. Of the orders that were searched, the best that isn't an altermagnet lies within 0.5 meV per Cu of it, which is too close to rank. That compares the best order of each sort on the structure and k-points of the search's rougher runs, and so leaves out what each gains by relaxing. An order that alternates from cell to cell is no altermagnet. For each of the 7 distinct ways to double the cell, the one that is most like this order was also run, with no atom moved from this order's own relaxed structure. The lowest of those, which alternates across the (100) planes, lies within 0.5 meV per Cu of it, which is too close to rank. The energy that is given for the best other order counts the lowest of the doubled cells too.", "The splittings leave out spin–orbit coupling, and are between each band and the same band of the other spin at its k-point. A mean splitting is over a mesh of 251 k-points that is skewed to keep off the planes where symmetry allows no splitting. The largest splitting found in the top 1 eV of the filled states is 0.030 eV, between −0.90 and −0.87 eV from the valence top, at a point near k = (0.35, 0.26, 0). Bands are paired in order of energy, which understates a splitting where they cross. Here k is in the reciprocal axes of the conventional cell."]}, "run_times": {"this_property": ["r²SCAN+U single point with band energies (32 atoms, 90 k-points, bands at 125 k-points, spin-polarised): 92 s on 16 vCPUs (AMD EPYC).", "r²SCAN+U single point, 8 runs (spin-polarised): from 40 s (32 atoms, 64 k-points) to 1.9 min (64 atoms, 32 k-points) on 16 vCPUs (AMD EPYC), summing to 11 min.", "Together these used 3.4 vCPU-hours."]}}